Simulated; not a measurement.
{"formula": "Zr4BN3", "space_group": "Pm-3m", "property": "dilute substitutional solute", "of": {"solute": "Ni"}, "method": {"name": "r²SCAN supercell, relaxed in a fixed cell and corrected for its strain", "program": "dft", "known_error": "In pure non-magnetic metals, plain r²SCAN missed 22 measured heats of solution by 0.13 eV on average and up to 0.5, 32 changes of volume by 0.6 Å³ and up to 3.8, with transition metals' the worst, and 18 bindings with a vacancy by 0.07 eV and up to 0.2, and all three heats at saturation were 0.3 to 0.7 eV too high; no compound was checked."}, "notes": ["One atom of Ni took the place of one of B or N or Zr in a supercell of 64 atoms that repeats every 9.3 Å, and the atoms were relaxed in the fixed cell. Each of four unlike sites was calculated.", "An element's sites are numbered in the order in which the structure lists them."], "values": {"replaces": "B", "heat_of_solution_from_its_element_eV": 0.76, "chemical_potential_of_the_replaced_atom_for_that_heat_from_its_element_eV": -1.42, "heat_of_solution_at_saturation_eV": 1.41, "change_of_volume_Å3_per_solute_atom": 5.7}, "structure": {"cell": {"a": 4.657}, "sites": [["Zr", "1a", 0, 0, 0], ["Zr", "3c", 0, 0.5, 0.5], ["B", "1b", 0.5, 0.5, 0.5], ["N", "3d", 0.5, 0, 0]], "relaxed_in": "r²SCAN", "starting_structure": "a calculated one from the Materials Project"}, "ground_state": {"method": "r²SCAN", "program": "dft", "energy_above_hull_meV_per_atom": 21, "magnetic_order": "none"}, "notes_on_the_results": {"notes": ["Its heat of solution on B is 0.76 eV, counted from ferromagnetic fcc Ni (space group Fm-3m). By these energies the host lies above a mixture of other phases, and so can't grow in equilibrium. The conditions that those would set stand in for its growth, with a chemical potential, counted from the element at 0 K, of −1.42 eV for B. The heat would be 1.40 eV on N, 3.71 eV on Zr1 and 4.12 eV on Zr2. At saturation the heat on B is 1.41 eV, with chemical potentials, counted from the elements at 0 K, of −0.65 eV for Ni and −1.42 eV for B, in equilibrium with solid Zr₆BN₄ from our own calculations and solid NiZr₆N₄ from Alexandria. That heat depends on how stable solid Zr₆BN₄ and solid NiZr₆N₄ really are, for which only a predicted structure was used. The higher the heat at saturation, the less dissolves. The host lies 21 meV per atom above its competing phases of other formulas, and is taken as level with them for the chemical potentials, which is a convention: setting them by the host and some of those phases could move a heat by many times that much.", "With the Ni on B, relaxing moves the nearest atoms: 6 Zr by 0.07 Å outwards. The Ni stays on the site, and as nearest neighbours has 6 Zr at 2.40 Å. By the cell's stress and the host's bulk modulus, each atom of Ni would swell the crystal by 5.7 Å³, or 45% of a mean atom's volume. For the fixed cell's strain, 0.02 eV has been taken off its energy there. The Ni has next to no moment.", "On N the Ni would change the volume by +10.8 Å³, has next to no moment, and has 6 Zr at 2.44 Å. On Zr1 it would change the volume by +0.8 Å³, ends 0.85 Å off the site, has next to no moment, and has 3 N at 2.02 Å. On Zr2 it would change the volume by −2.4 Å³, ends 0.65 Å off the site, has a moment of 0.52 μB, and has 2 N at 2.01 Å and 2 B at 2.32 Å.", "No site between the atoms was calculated. Each cell was relaxed again after the Ni had been pushed 0.3 Å off its place, so that no symmetry could hold it. That lowered the cell's energy by 0.71 eV for the lone Ni on Zr1 and 0.28 eV for the lone Ni on Zr2, and the results above are for those forms. A lower form may still have been missed. Zero-point motion and the entropy of vibrations are left out."]}, "run_times": {"this_property": ["Choice of a supercell: 3 s on 16 vCPUs (AMD EPYC).", "r²SCAN single point (8 atoms, 2,048 k-points): 10 s on 4 vCPUs (Intel Xeon 6975P-C).", "r²SCAN single point, 2 runs (8 atoms, 2,048 k-points): 10 to 11 s each on 4 vCPUs (Intel Xeon).", "r²SCAN single point, 12 runs (64 atoms): from 31 s (3×3×3 k-mesh, spin-polarised) to 21 min (256 k-points, spin-polarised) on 16 vCPUs (Intel Xeon), summing to 50 min.", "r²SCAN relaxation in a fixed cell, 24 runs (64 atoms, 3×3×3 k-mesh): from 18 s (5 steps) to 17 min (spin-polarised, 10 steps) on 16 vCPUs (Intel Xeon), summing to 75 min.", "Together these used 34 vCPU-hours.", "Its runs, timed or not, include those on the perfect crystal, but not any shared ones behind its elements' energies and its competing phases."]}}